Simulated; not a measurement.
{"formula": "BaMg2As2", "space_group": "P-3m1", "property": "point defect", "of": {"defect": "O on As's site"}, "method": {"name": "r²SCAN+rVV10 supercell at one k-point, searched from several starting structures in PBEsol, corrected for its size, and set against HSE06's band edges", "program": "VASP 6.6.1, with our DFT code for the band edges and the permittivity, and pydefect 0.10.1 for the correction", "known_error": "Twenty donors' levels were 0.15 eV from measured ones on average, but the seven deeper than 0.1 eV were 0.4 off and the worst 1.4; formation energies were 0.5 eV off for Schottky and Frenkel pairs, nearly all in halides, and a like calculation of neutral oxygen vacancies was 0.8 eV off."}, "notes": ["Charges from +1 to −1 were calculated, in a supercell of 50 atoms whose images lie 10.9 Å apart. There, at one mean-value k-point, away from Γ, VASP relaxed ten defect structures with PBEsol, and then, with r²SCAN+rVV10, the best at each charge that the defect held. A relaxation stops, often at its first step in the second functional, once it is predicted to gain under 4 meV more in the first or 8 meV in the second, and that gain is counted. One that runs out of steps may have up to 50 meV left. The size correction (after Kumagai and Oba) uses a static permittivity of 13.5 to 15.6 by axis.", "O₂ is taken as no richer than at 1000 K and 1 bar, and all else is at 0 K.", "The remaining notes are on the crystal's structure and ground state.", "The gap in r²SCAN+rVV10 is typically 20 to 30% too narrow, by our tests."], "caution": "Some of these results are doubtful; see the notes after them.", "values": {"host_band_gap_eV": 1.67, "stable_charges": [1, 0], "transition_levels": [{"charges": "+1/0", "above_valence_band_eV": 1.44, "below_conduction_band_eV": 0.23}], "formation_energy_with_fermi_level_at_valence_band_top_eV": {"+1": 1.05, "0": 2.49, "-1": 4.72}, "formation_energy_with_fermi_level_in_mid_gap_eV": 1.88, "growth_for_these_energies": {"favours_the_defect": "most", "chemical_potentials_from_elements_at_0_K_eV": {"O": -6.05, "As": -2.58}, "in_equilibrium_with": ["solid Ba₂MgAs₂ (structure by analogy)", "solid Ba₂Mg₁₇ from the Materials Project", "solid MgO from the Materials Project"]}, "unpaired_electrons": {"+1": 0, "0": 1}, "capture_of_a_carrier": {"charge_before": 0, "captures": "hole", "zero_phonon_line_eV": 1.44, "relaxation_energy_eV": 0.29, "mean_phonon_energy_meV": 37, "huang_rhys_factor": 7.9, "classical_barrier_to_nonradiative_capture_eV": 1.12, "emission_peak_if_radiative_eV": 1.15, "emission_width_at_300_K_eV": 0.31}}, "structure": {"cell": {"a": 4.47, "c": 7.724}, "sites": [["Ba", "1a", 0, 0, 0], ["Mg", "2d", "1/3", "2/3", 0.3772], ["As", "2d", "1/3", "2/3", 0.7265]], "relaxed_in": "r²SCAN+rVV10", "starting_structure": "a calculated one from the Materials Project"}, "ground_state": {"method": "r²SCAN+rVV10", "program": "our DFT code", "energy_above_hull_meV_per_atom": 0, "magnetic_order": "none"}, "notes_on_the_results": {"notes": ["Aligned by the mean electrostatic potential, HSE06's valence-band top lies 0.21 eV below r²SCAN+rVV10's, and its conduction-band bottom 0.11 eV above r²SCAN+rVV10's, whose gap is 1.35 eV with the supercell's settings. Unless it is said below, a deep level stays put while those edges move, so its depth changes by that edge's shift.", "At a charge of +1, it has 4 Mg at 2.04 to 2.17 Å, where As had 4 Mg at 2.70 Å and 3 Ba at 3.34 Å (of which 3 Ba are now 4.04 to 4.08 Å away), and lies 0.8 Å off the site. At a charge of 0, with one unpaired electron and 64% of the atoms' spin on three Ba and one O, it has 4 Mg at 1.99 to 2.11 Å, where As had 4 Mg at 2.70 Å and 3 Ba at 3.34 Å (of which 3 Ba are now 4.10 to 4.20 Å away), and lies 1.0 Å off the site.", "At a charge of 0 the defect can capture a hole from the valence-band top, which frees 1.44 eV. The atoms then move, by 1.8 amu^½ Å in mass-weighted distance, and give 0.29 eV to phonons, so the emission peaks at 1.15 eV. Of that relaxation, 0.10 eV is the correction for the cell's size, mostly for the ions' polarisation beyond it. The motion and its forces are only those within the cell. By the forces that set off that motion, the phonons' mean energy is 37 meV, and so the Huang–Rhys factor is 7.9. That makes the band 0.25 eV wide at half its height in the cold, and 0.31 eV at 300 K. The two states' parabolas cross 1.1 eV up, which is the classical barrier to capture without light. Any error in HSE06's gap passes into these energies. Stiff modes rule the phonons' mean energy, so the Huang–Rhys factor is a lower bound. In our tests in GaN, this method's emission peaks were 0.15 to 0.9 eV too low.", "At a charge of −1, where it isn't stable, the last carriers may be the band's own, which only so small a cell holds near the defect. Only the nearest neighbours are listed, so longer bonds may be left out."]}, "run_times": {"this_property": ["Our DFT code, r²SCAN single point, 2 runs (5 atoms): 5 s (75 k-points) and 10 s (375 k-points) on 4 vCPUs (AMD EPYC).", "Our DFT code, r²SCAN single point with band energies, 4 runs (5 atoms): from 6 s (75 k-points, bands at 12 k-points) to 11 s (75 k-points, bands at 68 k-points) on 4 vCPUs (AMD EPYC), summing to 33 s.", "Our DFT code, HSE06 single point with band energies (5 atoms, 144 k-points, bands at 1 k-point): 24 s on 16 vCPUs (AMD EPYC).", "Our DFT code, r²SCAN DFPT Γ-point phonons, permittivity and Born charges with their ground state (5 atoms, 144 k-points, 320-point k-mesh for the density and further k-points of its own for the field's response): 25 s on 16 vCPUs (AMD EPYC).", "pydefect, finite-size charge corrections, 12 runs: 2 to 3 s each on 4 vCPUs, summing to 25 s.", "Its runs, timed or not, include those on the perfect crystal, and any on an element, but not those behind its hull of competing phases."]}}